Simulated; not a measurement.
{"material": "amorphous C₆₂Si₃₈ at 2.567 g/cm³", "nominal_atomic_percent": {"C": 62.0, "Si": 38.0}, "how_its_cells_were_made": "Learned potentials (NEPs) cooled 6 melts of about 100 atoms (starting temperature 3700 to 4200 K) at 8.1 to 34 K/ps, at the stated density. Of several coolings of each, the amorphous one of lowest energy was annealed by the learned potential PET-MAD. The amorphous ones were 4 from NEP89 and 1 from the NEP fitted to PBEsol. VASP, in r²SCAN+rVV10 without spin, then relaxed each glass's atoms at 0 K. Springs hindered gas molecules from forming while it was hot. The density is an input. So fast a quench leaves far more dangling bonds than a real film has, and the composition may really crystallise or unmix.", "remarks": ["Some of these results are doubtful; see the notes after them."], "cell": "Number 2 of 5. One cell's values scatter about the glass's.", "atoms_in_the_cell": {"C": 62, "Si": 38}, "structure": {"method": "A learned potential's quench, last relaxed in r²SCAN+rVV10 by our DFT code.", "cubic_cell_side_angstrom": 10.544, "positions_angstrom": {"C": [[6.21, 1.27, 0.39], [2.09, 9.85, 5.66], [3.13, 2.92, 0.49], [4.13, 4.59, 7.35], [2.99, 4.67, 2.26], [9.24, 3.59, 7.49], [1.9, 1.12, 2.77], [1.33, 5.33, 7.95], [1.42, 7.86, 7.65], [5.77, 4.01, 3.2], [1.48, 2.59, 7.99], [2.87, 7.48, 3.69], [8.54, 0.83, 4.85], [4.93, 2.49, 5.73], [6.58, 0.14, 7.8], [7.81, 8.39, 3.84], [5.3, 5.18, 4.08], [3.56, 5.42, 0.02], [3.19, 1.6, 10.41], [5.96, 0.58, 3.51], [9.09, 8.49, 3.36], [9.55, 1.2, 9.66], [2.27, 10.14, 7.13], [6.16, 6.49, 3.66], [2.45, 0.47, 0.34], [10.17, 6.18, 1.9], [6.53, 7.58, 7.25], [3.97, 6.46, 9.76], [0.88, 10.46, 5.04], [0.85, 8.41, 0.37], [9.64, 9.71, 2.55], [5.05, 7.45, 6.99], [0.94, 8.9, 4.98], [10.03, 4.83, 1.84], [3.41, 2.27, 5.98], [5.95, 6.85, 2.16], [1.99, 9.16, 8.03], [1.4, 8.2, 3.58], [9.34, 9.39, 6.99], [4.64, 8.47, 6.16], [6.29, 4.31, 1.89], [3.34, 5.66, 1.4], [9.07, 10.47, 9.84], [2.0, 6.62, 7.86], [1.87, 0.27, 1.65], [4.03, 1.53, 9.09], [7.62, 2.0, 5.26], [7.09, 4.71, 6.36], [0.99, 1.02, 3.99], [2.85, 3.28, 1.85], [2.5, 2.39, 2.87], [9.59, 6.39, 6.39], [6.48, 4.07, 9.47], [9.69, 3.76, 2.86], [1.8, 4.54, 5.1], [9.48, 2.45, 2.28], [7.15, 7.11, 4.38], [9.55, 4.11, 4.24], [9.28, 5.81, 9.69], [5.62, 8.97, 10.04], [6.41, 5.63, 1.37], [3.36, 4.03, 10.1]], "Si": [[8.82, 9.34, 0.82], [8.25, 9.66, 8.38], [1.57, 4.0, 9.26], [9.88, 0.38, 6.19], [6.08, 0.22, 1.82], [9.68, 0.96, 3.34], [10.39, 7.11, 3.45], [7.18, 10.09, 4.46], [5.34, 4.38, 5.9], [2.09, 2.63, 4.64], [5.6, 0.32, 9.44], [3.94, 7.3, 2.05], [4.67, 3.53, 8.85], [10.21, 2.04, 7.92], [4.0, 8.18, 10.45], [7.2, 5.76, 10.12], [3.35, 8.72, 5.0], [9.93, 5.33, 7.9], [3.88, 6.31, 7.94], [2.35, 4.0, 6.84], [0.03, 5.44, 4.96], [2.84, 1.37, 7.54], [10.45, 8.07, 6.53], [9.14, 2.42, 0.47], [7.64, 6.47, 6.12], [3.1, 5.43, 3.99], [8.48, 3.58, 5.62], [5.96, 2.27, 4.17], [6.53, 8.6, 1.23], [10.14, 4.37, 0.03], [10.05, 7.17, 0.29], [6.85, 7.89, 9.07], [6.29, 9.34, 6.47], [6.78, 3.0, 0.49], [2.06, 9.37, 9.91], [6.47, 1.77, 6.8], [7.39, 3.64, 7.9], [0.91, 9.26, 2.03]]}}, "density": {"method": "It's an input.", "g_per_cm3": 2.57}, "pressure": {"method": "The static pressure at that density, in r²SCAN+rVV10 by our DFT code.", "known_error": "It was within 1.5 GPa of VASP's in 19 films. It depends on the quench, and isn't a prediction of a deposited film's stress.", "gpa": -6.0}, "thermal_conductivity": {"method": "Calculated by the harmonic theory of Allen and Feldman, in r²SCAN+rVV10 without spin, by our plane-wave PAW DFT code. That relaxed the cell's atoms again at its volume, to 0.003 eV/Å, and found its force constants by perturbation theory, at 500 eV and the k-point (¼, ¼, ¼). They were interpolated to 4×4×4 wavevectors. The long-ranged forces of the Born charges are left out in this cell, where the filled and empty levels at that k-point, which may be a defect's, lie within 0.5 eV, and the levels there are smeared by 0.05 eV. A mode's diffusivity sums its couplings to the others by the heat flux, and we gave that sum's delta function a Gaussian's standard deviation of 1.8 meV, which is four spacings of the lower half of the modes. The modes have Bose–Einstein statistics, and the structure is frozen at every temperature. Anharmonicity, the long free paths of sound waves, any electrons' heat and a film's interfaces are left out.", "known_error": "It failed its check, and can read far too low. For 17 films of silicon nitride, silicon and carbon at room temperature, it gave a median 0.7 of the measured value, and 0.4 to 1.0 for eight in ten. It told them apart no better than one constant does. Hydrogenated silicon came out at a third of the measured value, and a bulk diamond-like carbon at under a tenth. Three carbon films read 0.8 to 1.5 at room temperature, and 0.4 to 0.9 at 100 K.", "cautions": ["Some of these results are doubtful; see the notes after them."], "at_300_k_w_per_m_k": 1.22, "along_x_y_and_z_at_300_k_w_per_m_k": [0.857, 1.43, 1.38], "by_temperature_w_per_m_k": {"100 K": 0.503, "150 K": 0.792, "200 K": 0.994, "250 K": 1.13, "300 K": 1.22, "400 K": 1.33, "500 K": 1.39, "600 K": 1.43}, "notes_on_the_results": {"cautions": ["In this cell, halving or doubling the Gaussian changes the value at 100 K by 20%."]}}, "notes_on_the_results": {"remarks": ["1 of the 6 melts ended with crystallites or stacked layers, and is left out."]}, "run_times": ["r²SCAN+rVV10 relaxation, perturbation theory and Allen–Feldman sums in our DFT code (100 atoms): 414 s on 16 vCPUs (AMD EPYC)."]}